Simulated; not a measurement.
{"formula": "Ag4Ge2Te5", "space_group": "R-3m", "property": "orbital make-up of the electronic states", "method": {"name": "r²SCAN+rVV10, with Löwdin's projections of the states", "program": "our DFT code", "known_error": "In our tests on 61 crystals, our DFT code and VASP agreed within 0.05 eV on a centre and 1 point on a share nine times in ten, but another choice of orbitals often changes a share by 10 to 60% of itself, and typically moves a centre by 0.1 eV, or by 0.3 for an early metal's d and 0.7 for a metal's p."}, "notes": ["Our DFT code projects the states on free atoms' orbitals, made orthogonal by Löwdin's method, and our own script averages over energy, so counts and shares are approximate.", "A shell's centre is the mean energy of the middle 80% of its filled states, over all its element's atoms, and its marks are the means around their 10% and 90% points. Its count includes its share of the bonds, so a formally empty shell has one too.", "Energies are from the Fermi level, and states are counted down to −12 eV, or −17 for Ge 4s, Ge 4p, Te 5s and Te 5p. A shell may have gaps between its marks, so its centre is a mean and needn't be a level. Weight in a distant band can pull a mark far out, and the centre too.", "Densities of states are of both spins, and are converged to about 5%, except beside narrow peaks and in dips. Those at the Fermi level are averaged over about 0.1 eV, so beside a steep edge they take in its tail.", "The rest of the states lies in shells that aren't named, such as most elements' outer s, or in no orbital, as between the atoms. Most metals' empty p shells aren't projected on, so their neighbours' counts and shares take in part of that weight.", "These states are calculated without spin–orbit coupling, which would split Te 5p."], "structure": {"cell": {"a": 4.239, "c": 57.159}, "sites": [["Ag", "6c", 0, 0, 0.0832], ["Ag", "6c", 0, 0, 0.1809], ["Ge", "6c", 0, 0, 0.3629], ["Te", "3a", 0, 0, 0], ["Te", "6c", 0, 0, 0.1304], ["Te", "6c", 0, 0, 0.2746]], "relaxed_in": "r²SCAN+rVV10", "starting_structure": "a calculated one from the Alexandria database"}, "values": {"filled_shells": {"Ag 4d": {"electrons_per_atom": 9.8, "centre_eV": -4.38, "lower_mark_eV": -5.3, "upper_mark_eV": -2.9}, "Ge 4s": {"electrons_per_atom": 1.8, "centre_eV": -7.43, "lower_mark_eV": -11.1, "upper_mark_eV": -1.5}, "Ge 4p": {"electrons_per_atom": 2.2, "centre_eV": null, "lower_mark_eV": null, "upper_mark_eV": -1.2}, "Te 5s": {"electrons_per_atom": 1.8, "centre_eV": -11.37, "lower_mark_eV": -12.2, "upper_mark_eV": -6.9}, "Te 5p": {"electrons_per_atom": 4.4, "centre_eV": -2.79, "lower_mark_eV": -5.8, "upper_mark_eV": -0.6}}, "states_at_the_fermi_level_per_eV_per_atom": 0.43, "mean_states_per_eV_per_atom_in_ranges_from_the_fermi_level": {"−1.5 to 0 eV": 0.59, "−0.3 to 0 eV": 0.4, "0 to 0.3 eV": 0.41, "0 to 1.5 eV": 0.2}, "shares_at_the_fermi_level_percent": {"Te 5p": 72, "Ag 4d": 14, "Ge 4s": 6, "Ge 4p": 3, "Te 5s": 1, "the rest": 3}, "states_at_the_fermi_level_per_eV_per_atom_of_its_element": {"Ag 4d": 0.17, "Ge 4s": 0.15, "Ge 4p": 0.077, "Te 5s": 0.005, "Te 5p": 0.69}}, "ground_state": {"method": "r²SCAN+rVV10", "program": "our DFT code", "energy_above_hull_meV_per_atom": 89, "magnetic_order": "none"}, "notes_on_the_results": {"notes": ["Part of Ge 4p lies far down, among the s bands, which pull its lower mark down to −10.7 eV, and can pull its centre too, which comes out at −3.90 eV, so neither is given as a value.", "Within 1.5 eV of the Fermi level the density of states, per eV and atom and averaged over about 0.1 eV, is highest (0.74) at −1.05 eV. Unaveraged, it is under 0.002, as in a gap or a very light band, from about +0.73 to +0.98 eV."]}, "run_times": {"this_property": ["Our DFT code, r²SCAN+rVV10 single point with density of states (11 atoms, 10×10×10 k-mesh, 18×18×18 k-mesh for the density of states): 2.6 min on 16 vCPUs (Intel Xeon)."]}}